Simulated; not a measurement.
{"title": "HF breaking the Si–N back bond of (*N)₃Si(NH₂), with a second HF as the proton's relay, on amorphous Si₃N₄ with 4.3 NH₂ and 4.3 NH per nm², at site 1", "sort": "cleavage of a back bond", "process": "chemical etching, by neutral molecules or atoms in a vacuum, with no ions, light or solvent", "equation": "(*N)₃Si(NH₂) + HF(g) + HF(g) → (*N)₂SiF(NH₂) + *NH + HF(g)", "notation": "A star marks an atom that is bound to the rest of the solid, a dot a dangling bond, and (g) one molecule or atom in the gas.", "surface": "amorphous Si₃N₄ with 4.3 NH₂ and 4.3 NH per nm². The values are those of this slab's site 1 alone, and a glass's other sites can differ widely, even with the same formula.", "molecules": ["HF, hydrogen fluoride"], "series": [{"series": "A molecule breaks one of a surface atom's bonds (the etchant: HF; the surface: amorphous Si₃N₄ with 4.3 NH₂ and 4.3 NH per nm²; the site: 1; the bond: to *N (a back bond); the atom's end groups: (NH₂); the atom's bonds to the solid: 3)", "what_changes": "the proton's relay", "here": "HF"}, {"series": "A molecule breaks one of a surface atom's bonds (the etchant: HF; the proton's relay: HF; the surface: amorphous Si₃N₄ with 4.3 NH₂ and 4.3 NH per nm²; the site: 1; the bond: to *N (a back bond); the atom's bonds to the solid: 3)", "what_changes": "the atom's end groups", "here": "(NH₂)"}, {"series": "A molecule breaks one of a surface atom's bonds (the etchant: HF; the proton's relay: HF; the atom's end groups: (NH₂); the atom's bonds to the solid: 3; the kind of bond: one to the solid)", "what_changes": "the surface and its site, and where an atom has unlike bonds the one that breaks", "here": "amorphous Si₃N₄ with 4.3 NH₂ and 4.3 NH per nm²; site 1; (*N)₃Si(NH₂); bond to *N (a back bond)"}], "method": {"slab": "The slab was cut from a glass that learned NEP potentials quenched from the melt, and that r²SCAN+rVV10 relaxed to zero stress. Its lower part is held, and the cut bonds there are capped with H. The learned PET-MAD-S 1.6 annealed both the glass and the slab's top, and r²SCAN+rVV10 then chose among several forms. For this record DFT relaxed all but the 39 held atoms of the slab's 105 (Si₃₁N₄₆H₂₈), in a periodic cell of 10.73 by 10.87 Å at 87° (1.16 nm²) that is 27.5 Å high.", "dft": "Plane-wave PAW DFT, with a cutoff of 570 eV (around which the plane waves fade out), the Γ point alone, Gaussian smearing of 0.01 eV and a dipole correction. Each gas is one molecule in a box, at the same cutoff. Structures were converged on r²SCAN+rVV10's own forces, to 0.03 eV/Å unless a doubt says otherwise, by our optimiser, in which a learned potential only chooses the next point. Each energy is then a single point with a search for lower electronic states, magnetic ones included. The values in HSE06-D3(BJ), rev-vdW-DF2, RPBE and ωB97M-V are such single points on r²SCAN+rVV10's structures, and not those methods' own minima or saddles. RPBE has no dispersion term, so can put a state that dispersion binds, as it does a large adsorbed molecule, far too high.", "search": "Paths were searched with the potential PET-MAD (PET-MAD-S 1.6, learned from r²SCAN without spin), with D3(BJ) added. From 3 choices of reacting atoms it relaxed 198 poses with the bonds half made, tried to climb from 29 of them to saddles, and drove the bonds from 16 other starts, and found 17 paths, repeats included. 6 of the lowest paths were then tried in DFT. The record gives one that runs downhill from the gas if there is one, and otherwise the lowest, preferring those without side reactions. Each saddle has a negative curvature in DFT, and was followed down on both sides. A lower path, or another reaction altogether, may exist. Any barrier between the gas and the path's start wasn't searched for in DFT. Beside those counts, a second search from 32 new starts, with another learned potential, offered DFT two further paths. The lowest product was also sought by a second search, from new starts. Adsorbed forms were then sought again, by 353 relaxations on PET-MAD, this time also keeping those in which a proton passes to a base. Some began on the nearby NH₂ groups, which was only tried for hydrogen halides. DFT relaxed 4 of the new forms, which gave the adsorbed complex.", "zero_point_terms": "They are harmonic, from the vibrations of 14 atoms at and around the reacting bonds, with all the others held.", "warnings": "The optimiser's points go through the program's interface for dynamics, which can warn of a trajectory's energy whenever the search jumps to an unrelated structure. A real change of electronic state at a given structure shows against its single point, and is then listed as a doubt."}, "known_errors": ["Where 17 saddles from the same search were set against experiments, mostly for small molecules on silicon and metals, r²SCAN+rVV10's energy from the gas was off by 0.38 eV on average (70% of their mean size), and too low in 16. Against seven measured activation energies of eliminations from silanes, halodisilanes and germanes in the gas, r²SCAN+rVV10 with zero-point terms was off by 0.18 eV on average (8%), and missed our mark on the changes between like reactions (0.28 eV off, or about 100% of their mean size). On those molecules ωB97M-V (7%) and CCSD(T) (5%) met our marks. The highest step of one atom's removal didn't predict the measured activation energies of eight whole etches of Si and SiO₂, and missed our mark. Three of those, all by halogens or their atoms, had a stage for which no path to a stable product was found, and the other five were off by 0.8 eV on average (about 80%).", "In a random 44 steps with a whole barrier, a harder search from another seed moved that by a mean 0.04 eV (3%), and lowered no highest saddle by over 0.05 eV, but in two it found only a barrier 0.3 or 0.5 eV (5 or 48%) higher. Of eight with a partial or stray path, it lowered one by 1.05 eV (75% of those barriers' mean). Of 11 with no barrier, it gave a saddle in one. ", "Energies are electronic ones, extrapolated to no smearing, with no zero-point, thermal or entropy terms and no spin–orbit coupling. They hold for this slab and coverage, and the slab's size wasn't varied for this case.", "A lower adsorbed form may still lie nearby. "], "doubts": ["This is one patch of 1.2 nm² of one glass, whose sites differ from each other and from other patches'. Its top has tetrahedra that share an edge, which may be unusually reactive.", "Some of these results are doubtful; see the notes after them."], "reacting_bonds": {"mechanism_searched": "The reacting Si atom gains F, and the N atom from which it parts gains H. The proton goes by way of a second HF, which takes it and gives up one of its own.", "site_and_mechanism": "by a relay", "bonds_to_form": ["Si71–F106", "F108–H107", "N58–H109"], "bonds_to_break": ["F106–H107", "F108–H109", "Si71–N58"]}, "outcome": "Three saddles were found on the path.", "values": [{"quantity": "barrier", "definition": "The energy of saddle 2 less that of the adsorbed complex. It's the path's largest rise from a minimum to a later saddle. The path itself starts 0.79 eV above the latter, and no barrier between those two was calculated. Each method takes its own largest such value, among the sound states that it calculated, so in HSE06-D3(BJ) it's from the adsorbed complex to saddle 3; and in rev-vdW-DF2 and RPBE it's from the adsorbed complex to saddle 1.", "eV": {"r²SCAN+rVV10": 0.87, "HSE06-D3(BJ)": 0.91, "rev-vdW-DF2": 0.84, "RPBE": 0.96, "ωB97M-V": 0.85}, "agreement": "The slab's 4 methods with dispersion span 0.07 eV, or 8% of r²SCAN+rVV10's value.", "zero_point_term_to_add_eV": {"r²SCAN+rVV10": -0.05}}, {"quantity": "saddle's energy from the gas", "definition": "The energy of saddle 2 less that of the reactants apart. It's negative where the saddle lies below the gas's level. Each method takes its own largest such value, among the sound states that it calculated, so in HSE06-D3(BJ) it's from the reactants apart to saddle 3; and in rev-vdW-DF2 and RPBE it's from the reactants apart to saddle 1.", "eV": {"r²SCAN+rVV10": -1.03, "HSE06-D3(BJ)": -0.84, "rev-vdW-DF2": -0.96, "RPBE": -0.18, "ωB97M-V": -0.78}, "agreement": "The slab's 4 methods with dispersion agree on the sign, and span 0.25 eV, or 24% of r²SCAN+rVV10's value. RPBE, without dispersion, has the same sign as r²SCAN+rVV10.", "zero_point_term_to_add_eV": {"r²SCAN+rVV10": 0.14}}, {"quantity": "reverse barrier", "definition": "The energy of saddle 2 less that of the path's end. It's the largest such rise on the way back from the path's end. Each method takes its own largest such value, among the sound states that it calculated, so in HSE06-D3(BJ) it's from the path's end to saddle 3; and in rev-vdW-DF2 and RPBE it's from the path's end to saddle 1.", "eV": {"r²SCAN+rVV10": 1.82, "HSE06-D3(BJ)": 1.79, "rev-vdW-DF2": 1.6, "RPBE": 1.76, "ωB97M-V": 1.91}, "agreement": "The slab's 4 methods with dispersion span 0.31 eV, or 17% of r²SCAN+rVV10's value.", "zero_point_term_to_add_eV": {"r²SCAN+rVV10": -0.05}}, {"quantity": "largest rise", "definition": "Each method's own largest rise from one state to a later one, between the reactants and the products, among the states that it calculated. In r²SCAN+rVV10 it's from the adsorbed complex to saddle 2.", "eV": {"r²SCAN+rVV10": 0.87, "HSE06-D3(BJ)": 0.91, "rev-vdW-DF2": 0.84, "RPBE": 0.96, "ωB97M-V": 0.85}, "agreement": "The slab's 4 methods with dispersion span 0.07 eV, or 8% of r²SCAN+rVV10's value.", "zero_point_term_to_add_eV": {"r²SCAN+rVV10": -0.05}}, {"quantity": "adsorption energy", "definition": "The energy of the adsorbed complex less that of the reactants apart. It's negative where the gas binds, and includes a proton's move to a base. Only places near the reacting sites were searched.", "eV": {"r²SCAN+rVV10": -1.9, "HSE06-D3(BJ)": -1.75, "rev-vdW-DF2": -1.8, "RPBE": -1.14, "ωB97M-V": -1.63}, "agreement": "The slab's 4 methods with dispersion agree on the sign, and span 0.27 eV, or 14% of r²SCAN+rVV10's value. RPBE, without dispersion, has the same sign as r²SCAN+rVV10.", "zero_point_term_to_add_eV": {"r²SCAN+rVV10": 0.19}}, {"quantity": "reaction energy", "definition": "The energy of the products apart less that of the reactants apart. It's negative where the step releases energy. The surface after was relaxed from this path's end, and may not be in its lowest form.", "eV": {"r²SCAN+rVV10": -2.02, "HSE06-D3(BJ)": -1.86, "rev-vdW-DF2": -1.79, "RPBE": -1.51, "ωB97M-V": -1.95}, "agreement": "The slab's 4 methods with dispersion agree on the sign, and span 0.23 eV, or 11% of r²SCAN+rVV10's value. RPBE, without dispersion, has the same sign as r²SCAN+rVV10.", "zero_point_term_to_add_eV": {"r²SCAN+rVV10": 0.13}}, {"quantity": "reaction energy to the lowest product found", "definition": "The same equation's energy, to the lowest product of a separate search over sites and conformers, which a learned potential proposed and DFT relaxed. No path to that product was calculated. This case's series take this value. Its route or site: by a relay. In it N58 is bonded to H109, Si61 and Si41; Si71 is bonded to F106, N103, N70 and N66; F106 is bonded to Si71; H109 is bonded to N58.", "eV": {"r²SCAN+rVV10": -2.15, "HSE06-D3(BJ)": -1.99, "rev-vdW-DF2": -1.93, "RPBE": -1.65, "ωB97M-V": -2.08}, "agreement": "The slab's 4 methods with dispersion agree on the sign, and span 0.22 eV, or 10% of r²SCAN+rVV10's value. RPBE, without dispersion, has the same sign as r²SCAN+rVV10."}, {"quantity": "reaction energy before anything leaves", "definition": "The energy of the path's end less that of the reactants apart.", "eV": {"r²SCAN+rVV10": -2.85, "HSE06-D3(BJ)": -2.63, "rev-vdW-DF2": -2.56, "RPBE": -1.94, "ωB97M-V": -2.69}, "agreement": "The slab's 4 methods with dispersion agree on the sign, and span 0.29 eV, or 10% of r²SCAN+rVV10's value. RPBE, without dispersion, has the same sign as r²SCAN+rVV10.", "zero_point_term_to_add_eV": {"r²SCAN+rVV10": 0.2}}, {"quantity": "desorption energy of what leaves", "definition": "The energy of the products apart less that of the path's end. It includes the surface's relaxation afterwards, and no barrier to it was searched for.", "eV": {"r²SCAN+rVV10": 0.83, "HSE06-D3(BJ)": 0.77, "rev-vdW-DF2": 0.77, "RPBE": 0.43, "ωB97M-V": 0.74}, "agreement": "The slab's 4 methods with dispersion agree on the sign, and span 0.09 eV, or 11% of r²SCAN+rVV10's value. RPBE, without dispersion, has the same sign as r²SCAN+rVV10.", "zero_point_term_to_add_eV": {"r²SCAN+rVV10": -0.07}}], "rate_constants": {"about": "log₁₀ of rates in s⁻¹ over one saddle at one site, by harmonic transition-state theory. Each takes its method's energies, and r²SCAN+rVV10's quantum vibrations of the atoms that the zero-point terms cover, with those under 50 cm⁻¹ raised to that. The spread is that of the methods with dispersion. It isn't the whole error, since tunnelling, other paths, anharmonic motion and the other atoms' entropy are left out. None is given where a barrier is too low for the theory, or from a molecule that the method binds by under 3kT. They haven't been checked against measurements, and aren't rates of growth or etching.", "tables": [{"of": "From the adsorbed complex over saddle 2. In rev-vdW-DF2 and RPBE another of the path's rises is larger, so there the step can be slower than this.", "rates": [{"celsius": 25, "log10_per_second": {"r²SCAN+rVV10": -1.6, "HSE06-D3(BJ)": -1.9, "rev-vdW-DF2": -0.4, "RPBE": 0.4, "ωB97M-V": -1.2}, "spread_in_decades": 1.5}, {"celsius": 250, "log10_per_second": {"r²SCAN+rVV10": 4.5, "HSE06-D3(BJ)": 4.3, "rev-vdW-DF2": 5.2, "RPBE": 5.6, "ωB97M-V": 4.7}, "spread_in_decades": 0.9}, {"celsius": 600, "log10_per_second": {"r²SCAN+rVV10": 7.7, "HSE06-D3(BJ)": 7.6, "rev-vdW-DF2": 8.1, "RPBE": 8.4, "ωB97M-V": 7.8}, "spread_in_decades": 0.5}]}, {"of": "Backwards from the path's end over saddle 2. The molecule can desorb instead, so this doesn't rank gases by how readily they react. In rev-vdW-DF2 and RPBE another of the path's rises is larger, so there the step can be slower than this.", "rates": [{"celsius": 25, "log10_per_second": {"r²SCAN+rVV10": -17.6, "HSE06-D3(BJ)": -16.6, "rev-vdW-DF2": -13.1, "RPBE": -13.0, "ωB97M-V": -19.0}, "spread_in_decades": 5.9}, {"celsius": 250, "log10_per_second": {"r²SCAN+rVV10": -4.8, "HSE06-D3(BJ)": -4.2, "rev-vdW-DF2": -2.2, "RPBE": -2.2, "ωB97M-V": -5.6}, "spread_in_decades": 3.4}, {"celsius": 600, "log10_per_second": {"r²SCAN+rVV10": 2.0, "HSE06-D3(BJ)": 2.4, "rev-vdW-DF2": 3.6, "RPBE": 3.6, "ωB97M-V": 1.5}, "spread_in_decades": 2.1}]}]}, "notes": ["In the adsorbed complex a proton is already shared or has passed to a base, and no other bond has changed. That is the lowest state found before the highest saddle.", "The first search's path had its top at -1.03 eV from the reactants apart in r²SCAN+rVV10, and a saddle at which none of the step's bonds was clearly changing. So the search was repeated from another seed. That gave a path whose saddles and end reach -1.03 eV, and whose reaction energy, with any further reactions, is -2.02 eV. It was less sound or not clearly better, so this record gives the first. The first's reaction energy is -2.02 eV."], "states": {"about": "All of these are r²SCAN+rVV10's, unless a key names another method. An atom's number is its place in the cell, and a bonded neighbour is any atom within about 1.3 times the sum of the covalent radii, which at a saddle can be a mere contact. Energies count from the surface before the step, with any arriving gas far away. An imaginary wavenumber is from DFT's curvature along a direction that the optimiser's model gave, so its size is a lower limit. Stiff vibrations are the harmonic ones above 1300 cm⁻¹, of the atoms around the reacting bonds alone. A slab's gap and edges are those of the whole thin slab at its k-points, surface states and underside included, so they aren't the material's own. Where a molecule has no bound empty level, its LUMO is a state of its box. The dipole is the whole cell's, and is positive where its positive end is on top.", "in_order": [{"state": "the surface before the step", "is": "a minimum", "lengths_Å": {"Si71–N58": 1.79}, "stiff_vibrations_per_cm": [1582, 3502, 3584], "bonded_neighbours_Å": {"N58": "Si41 1.75, Si61 1.76, Si71 1.79", "Si71": "N66 1.73, N103 1.73, N70 1.79, N58 1.79"}, "bader_charges_e": {"N58": -2.38, "Si71": 3.18}, "gap_eV": {"r²SCAN+rVV10": 3.77, "HSE06-D3(BJ)": 4.4}, "band_edges_from_the_vacuum_eV": {"r²SCAN+rVV10": {"highest_filled": -4.53, "lowest_empty": -0.76}, "HSE06-D3(BJ)": {"highest_filled": -5.15, "lowest_empty": -0.75}}, "dipole_e_Å": 0.48}, {"state": "the first arriving gas", "is": "a molecule of HF", "lengths_Å": {"F106–H107": 0.92}, "stiff_vibrations_per_cm": [4095], "bonded_neighbours_Å": {"F106": "H107 0.92", "H107": "F106 0.92"}, "bader_charges_e": {"F106": -0.72, "H107": 0.72}, "homo_lumo_gap_eV": {"r²SCAN+rVV10": 9.73, "HSE06-D3(BJ)": 10.74}}, {"state": "the second arriving gas", "is": "a molecule of HF", "lengths_Å": {"F108–H109": 0.92}, "stiff_vibrations_per_cm": [4095], "bonded_neighbours_Å": {"F108": "H109 0.92", "H109": "F108 0.92"}, "bader_charges_e": {"F108": -0.72, "H109": 0.72}, "homo_lumo_gap_eV": {"r²SCAN+rVV10": 9.73, "HSE06-D3(BJ)": 10.74}}, {"state": "the adsorbed complex", "is": "a minimum off the path, the lowest that was found before the step's heavy atoms react, which may lie at another site", "energy_eV": -1.9, "lengths_Å": {"F108–H107": 3.19, "F106–H107": 1.53, "F108–H109": 1.01, "H107–N91": 1.06, "F106–H89": 1.82}, "stiff_vibrations_per_cm": [1322, 1430, 1546, 2418, 2797, 3504, 3603], "bonded_neighbours_Å": {"H89": "N65 1.02", "N91": "H92 1.02, H107 1.06, H93 1.06, Si61 1.82", "F106": "none", "H107": "N91 1.06", "F108": "H109 1.01", "H109": "F108 1.01"}, "bader_charges_e": {"H89": 0.46, "N91": -1.51, "F106": -0.81, "H107": 0.54, "F108": -0.81, "H109": 0.74, "sum over the atoms from the gas": -0.34}, "gap_eV": {"r²SCAN+rVV10": 3.86, "HSE06-D3(BJ)": 4.71}, "dipole_e_Å": -0.04, "other_bonds_since_the_reactants": "N91–H107 formed"}, {"state": "the path's start", "is": "a minimum", "energy_eV": -1.11, "lengths_Å": {"Si71–F106": 5.32, "F108–H107": 1.69, "N58–H109": 1.7, "F106–H107": 0.94, "F108–H109": 0.99, "Si71–N58": 1.84}}, {"state": "saddle 1", "is": "a saddle", "energy_eV": -1.1, "lengths_Å": {"Si71–F106": 5.23, "F108–H107": 1.55, "N58–H109": 1.41, "F106–H107": 0.96, "F108–H109": 1.09, "Si71–N58": 1.87}, "angles_deg": {"H107–F106–Si71": 12, "N58–Si71–F106": 65, "F106–H107–F108": 165, "H109–F108–H107": 135, "F108–H109–N58": 166, "Si71–N58–H109": 92}, "imaginary_wavenumber_per_cm": 217, "stiff_vibrations_per_cm": [1389, 1575, 3385, 3504, 3593], "bonded_neighbours_Å": {"N58": "Si41 1.82, Si61 1.82, Si71 1.87", "Si71": "N66 1.71, N103 1.72, N70 1.77, N58 1.87", "F106": "H107 0.96", "H107": "F106 0.96", "F108": "H109 1.09", "H109": "F108 1.09"}, "bader_charges_e": {"N58": -2.28, "Si71": 3.17, "F106": -0.79, "H107": 0.76, "F108": -0.78, "H109": 0.64}, "gap_eV": {"r²SCAN+rVV10": 3.93, "HSE06-D3(BJ)": 4.73}, "dipole_e_Å": 0.07}, {"state": "intermediate 1", "is": "a minimum", "energy_eV": -1.39, "lengths_Å": {"Si71–F106": 5.25, "F108–H107": 1.37, "N58–H109": 1.05, "F106–H107": 1.0, "F108–H109": 1.91, "Si71–N58": 1.95}}, {"state": "saddle 2", "is": "a saddle", "energy_eV": -1.03, "lengths_Å": {"Si71–F106": 3.66, "F108–H107": 1.18, "N58–H109": 1.03, "F106–H107": 1.09, "F108–H109": 2.7, "Si71–N58": 1.95}, "angles_deg": {"H107–F106–Si71": 93, "N58–Si71–F106": 84, "F106–H107–F108": 173, "H109–F108–H107": 81, "F108–H109–N58": 148, "Si71–N58–H109": 101}, "imaginary_wavenumber_per_cm": 43, "stiff_vibrations_per_cm": [1607, 1651, 3287, 3310, 3531], "bonded_neighbours_Å": {"N58": "H109 1.03, Si41 1.87, Si61 1.90, Si71 1.95", "Si71": "N103 1.70, N66 1.71, N70 1.76, N58 1.95", "F106": "H107 1.09", "H107": "F106 1.09, F108 1.18", "F108": "H107 1.18", "H109": "N58 1.03"}, "bader_charges_e": {"N58": -2.0, "Si71": 3.16, "F106": -0.8, "H107": 0.73, "F108": -0.81, "H109": 0.4}, "gap_eV": {"r²SCAN+rVV10": 3.96, "HSE06-D3(BJ)": 4.86}, "dipole_e_Å": -0.46}, {"state": "intermediate 2", "is": "a minimum", "energy_eV": -1.22, "lengths_Å": {"Si71–F106": 3.17, "F108–H107": 1.02, "N58–H109": 1.05, "F106–H107": 1.3, "F108–H109": 3.35, "Si71–N58": 1.94}}, {"state": "saddle 3", "is": "a saddle", "energy_eV": -1.09, "lengths_Å": {"Si71–F106": 2.38, "F108–H107": 1.0, "N58–H109": 1.04, "F106–H107": 1.36, "F108–H109": 3.03, "Si71–N58": 1.98}, "angles_deg": {"H107–F106–Si71": 139, "N58–Si71–F106": 71, "F106–H107–F108": 174, "H109–F108–H107": 38, "F108–H109–N58": 149, "Si71–N58–H109": 94}, "imaginary_wavenumber_per_cm": 113, "stiff_vibrations_per_cm": [1548, 2625, 3187, 3527, 3643], "bonded_neighbours_Å": {"N58": "H109 1.04, Si41 1.84, Si61 1.85, Si71 1.98", "Si71": "N103 1.71, N66 1.74, N70 1.77, N58 1.98", "F106": "none", "H107": "F108 1.00", "F108": "H107 1.00", "H109": "N58 1.04"}, "bader_charges_e": {"N58": -2.07, "Si71": 3.16, "F106": -0.82, "H107": 0.74, "F108": -0.8, "H109": 0.46}, "gap_eV": {"r²SCAN+rVV10": 3.99, "HSE06-D3(BJ)": 4.85}, "dipole_e_Å": -0.14}, {"state": "the path's end", "is": "a minimum", "energy_eV": -2.85, "lengths_Å": {"Si71–F106": 1.6, "F108–H107": 1.0, "N58–H109": 1.01, "F106–H107": 2.88, "F108–H109": 2.44, "Si71–N58": 3.36}, "stiff_vibrations_per_cm": [1570, 2569, 3525, 3529, 3617], "bonded_neighbours_Å": {"N58": "H109 1.01, Si41 1.70, Si61 1.70", "Si71": "F106 1.60, N103 1.72, N70 1.73, N66 1.73", "F106": "Si71 1.60", "H107": "F108 1.00", "F108": "H107 1.00", "H109": "N58 1.01"}, "bader_charges_e": {"N58": -2.02, "Si71": 3.26, "F106": -0.89, "H107": 0.69, "F108": -0.79, "H109": 0.42}, "gap_eV": {"r²SCAN+rVV10": 3.87, "HSE06-D3(BJ)": 4.54}, "dipole_e_Å": 0.31}, {"state": "the surface after the step", "is": "a minimum", "lengths_Å": {"Si71–F106": 1.61, "N58–H109": 1.01, "Si71–N58": 3.33}, "stiff_vibrations_per_cm": [1569, 3516, 3552, 3614], "bonded_neighbours_Å": {"N58": "H109 1.01, Si61 1.70, Si41 1.70", "Si71": "F106 1.61, N103 1.72, N70 1.73, N66 1.73", "F106": "Si71 1.61", "H109": "N58 1.01"}, "bader_charges_e": {"N58": -2.01, "Si71": 3.26, "F106": -0.9, "H109": 0.41}, "gap_eV": {"r²SCAN+rVV10": 3.75, "HSE06-D3(BJ)": 4.37}, "band_edges_from_the_vacuum_eV": {"r²SCAN+rVV10": {"highest_filled": -4.49, "lowest_empty": -0.73}, "HSE06-D3(BJ)": {"highest_filled": -5.11, "lowest_empty": -0.74}}, "dipole_e_Å": 0.51}, {"state": "the leaving gas", "is": "a molecule of HF", "lengths_Å": {"F108–H107": 0.92}, "stiff_vibrations_per_cm": [4092], "bonded_neighbours_Å": {"H107": "F108 0.92", "F108": "H107 0.92"}, "bader_charges_e": {"H107": 0.72, "F108": -0.72}, "homo_lumo_gap_eV": {"r²SCAN+rVV10": 9.74, "HSE06-D3(BJ)": 10.74}}]}, "structures": {"about": "Positions in Å of the reacting groups and the atoms that hold them, with the vacuum along +z. The minima and saddles are r²SCAN+rVV10's. The slab is periodic in its plane, so two bonded atoms may be printed a cell apart.", "the path's start": "Si41 10.51 0.26 10.92; N58 10.43 1.31 12.38; Si61 9.41 2.80 12.30; N66 12.95 2.69 12.53; N70 13.08 -0.03 13.33; Si71 12.05 1.42 13.27; N103 11.66 1.99 14.85; F106 8.68 -1.92 15.67; H107 9.13 -1.25 15.19; F108 9.43 0.32 14.65; H109 9.70 0.58 13.72", "saddle 1": "Si41 10.52 0.25 10.92; N58 10.42 1.31 12.40; Si61 9.41 2.82 12.30; N66 12.95 2.69 12.53; N70 13.09 -0.03 13.33; Si71 12.07 1.42 13.28; N103 11.67 1.99 14.86; F106 8.53 -1.64 15.60; H107 9.02 -0.97 15.13; F108 9.50 0.36 14.51; H109 9.82 0.68 13.51", "saddle 2": "Si41 10.54 0.20 10.86; N58 10.43 1.31 12.37; Si61 9.37 2.88 12.31; N66 12.94 2.68 12.54; N70 13.10 -0.05 13.34; Si71 12.12 1.41 13.33; N103 11.62 1.89 14.89; F106 10.29 -0.38 15.94; H107 9.34 0.09 15.67; F108 8.38 0.66 15.28; H109 9.86 0.75 13.03", "saddle 3": "Si41 10.54 0.23 10.88; N58 10.42 1.35 12.33; Si61 9.36 2.87 12.29; N66 12.92 2.66 12.52; N70 13.07 -0.06 13.38; Si71 12.08 1.41 13.40; N103 11.85 2.21 14.89; F106 10.43 0.17 14.59; H107 9.25 0.39 15.23; F108 8.34 0.57 15.61; H109 9.92 0.77 13.02", "the path's end": "Si41 10.48 0.30 10.88; N58 10.16 1.39 12.15; Si61 9.34 2.88 12.25; N66 13.06 2.66 12.64; N70 13.37 -0.12 13.45; Si71 13.01 1.50 13.93; N103 14.13 1.98 15.13; F106 11.55 1.54 14.60; H107 10.13 -0.97 14.64; F108 9.43 -0.35 14.99; H109 10.19 0.95 13.06"}, "notes_on_the_results": {"doubts": ["The path's start lies 0.79 eV above the adsorbed complex. No path up to it was converged, so a higher saddle may lie there.", "At saddle 2 none of the step's own bonds is clearly forming or breaking: each is either well beyond a bond's length or little changed by the unstable mode, in which F108 moves most. So it's either a very loose saddle or that of another motion on the way, such as a group's turning. Values that rest on it are this path's, and a better path may lie lower."]}, "run_times": ["search for the lowest product with the learned potential PET-MAD and D3(BJ), 2 runs (107 to 109 atoms): 462 to 578 s each on 16 vCPUs (AMD EPYC, Intel Xeon).", "search for the step's paths with the learned potential PET-MAD and D3(BJ), 2 runs (109 atoms): 4,484 to 15,436 s each on 16 vCPUs (AMD EPYC, Intel Xeon).", "starts for a second search with the learned potential PET-MAD and D3(BJ), 2 runs (109 atoms): 259 to 379 s each on 8 vCPUs (AMD EPYC).", "searches for saddles and their ends with a learned potential, and not DFT, 2 runs (109 atoms): 148 to 185 s each on one shared H100.", "single points on a second search's paths with the learned potential PET-MAD and D3(BJ), 2 runs (109 atoms): 162 to 239 s each on 4 vCPUs (AMD EPYC).", "r²SCAN+rVV10 relaxation, with the learned potential PET-MAD choosing the steps, 24 runs (105 to 109 atoms): 32 to 197 s each on 16 vCPUs (AMD EPYC, AMD EPYC 9755, Intel Xeon).", "r²SCAN+rVV10 single point, with a search for lower electronic states, 36 runs (105 to 109 atoms): 39 to 108 s each on 16 vCPUs (AMD EPYC, AMD EPYC 9755, Intel Xeon).", "r²SCAN+rVV10 relaxation of a molecule in the DFT code, with the learned potential PET-MAD choosing the steps, 3 runs (2 atoms): 11 to 58 s each on 8 vCPUs (AMD EPYC, Intel Xeon).", "r²SCAN+rVV10 single point of a molecule in the DFT code, with a search for lower electronic states, 3 runs (2 atoms): 17 to 62 s each on 8 vCPUs (AMD EPYC, Intel Xeon).", "r²SCAN+rVV10 search for saddles and their ends in the DFT code, with the learned potential PET-MAD choosing the steps, 2 runs (109 atoms): 1,027 to 1,518 s each on 16 vCPUs (AMD EPYC, Intel Xeon).", "first guesses at the step's saddles with the learned potential PET-MAD and D3(BJ) (107 atoms): 387 s on 16 vCPUs (AMD EPYC).", "relaxations with a learned potential, and not DFT (107 atoms): 49 s on one shared H100.", "checks of the proposed structures with the learned potential PET-MAD and D3(BJ) (107 atoms): 19 s on 8 vCPUs (AMD EPYC).", "rev-vdW-DF2 single point, with a search for lower electronic states, 3 runs (105 to 109 atoms): 33 to 64 s each on 16 vCPUs (AMD EPYC, Intel Xeon).", "RPBE single point, with a search for lower electronic states, 3 runs (105 to 109 atoms): 31 to 100 s each on 16 vCPUs (Intel Xeon).", "HSE06-D3(BJ) single point, with a search for lower electronic states, 2 runs (105 to 107 atoms): 172 to 294 s each on 16 vCPUs (AMD EPYC, Intel Xeon).", "ωB97M-V single point, with a search for lower electronic states, 2 runs (105 to 107 atoms): 309 to 980 s each on 16 vCPUs (AMD EPYC, Intel Xeon).", "rev-vdW-DF2 single point of a molecule in the DFT code, with a search for lower electronic states, 3 runs (2 atoms): 9 to 27 s each on 8 vCPUs (AMD EPYC, Intel Xeon).", "RPBE single point of a molecule in the DFT code, with a search for lower electronic states, 3 runs (2 atoms): 6 to 16 s each on 8 vCPUs (AMD EPYC, Intel Xeon).", "HSE06-D3(BJ) single point of a molecule in the DFT code, with a search for lower electronic states, 3 runs (2 atoms): 12 to 24 s each on 8 vCPUs (AMD EPYC, Intel Xeon).", "ωB97M-V single point of a molecule in the DFT code, with a search for lower electronic states, 3 runs (2 atoms): 30 to 82 s each on 8 vCPUs (AMD EPYC, Intel Xeon).", "rev-vdW-DF2 single points on 6 structures in the DFT code, with a search for lower electronic states, 2 runs (109 atoms): 171 to 375 s each on 16 vCPUs (AMD EPYC, Intel Xeon).", "RPBE single points on 6 structures in the DFT code, with a search for lower electronic states, 2 runs (109 atoms): 123 to 165 s each on 16 vCPUs (AMD EPYC).", "HSE06-D3(BJ) single points on 6 structures in the DFT code, with a search for lower electronic states (109 atoms): 937 s on 16 vCPUs (Intel Xeon).", "ωB97M-V single points on 6 structures in the DFT code, with a search for lower electronic states (109 atoms): 4,364 s on 16 vCPUs (Intel Xeon).", "r²SCAN+rVV10 force constants by finite differences in the DFT code, 14 runs (105 to 109 atoms): 636 to 1,196 s each on 16 vCPUs (AMD EPYC 9755, Intel Xeon 6975P-C, Intel Xeon Platinum 8488C).", "r²SCAN+rVV10 force constants by finite differences in the DFT code, 3 runs (2 atoms): 25 to 61 s each on 8 vCPUs (AMD EPYC, Intel Xeon).", "HSE06-D3(BJ) single points on 6 structures in the DFT code, with a search for lower electronic states (109 atoms): 72 s on one H100.", "ωB97M-V single points on 6 structures in the DFT code, with a search for lower electronic states (109 atoms): 129 s on one H100.", "search for adsorbed complexes with the learned potential PET-MAD and D3(BJ), 3 runs (109 atoms): 649 to 1,377 s each on 16 vCPUs (AMD EPYC, Intel Xeon).", "HSE06-D3(BJ) single point, with a search for lower electronic states (109 atoms): 12 s on one H100.", "ωB97M-V single point, with a search for lower electronic states (109 atoms): 24 s on one H100."]}